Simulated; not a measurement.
{"formula": "Sc2Zr4Ti", "space_group": "R3m", "property": "orbital make-up of the electronic states", "method": {"name": "r²SCAN, with Löwdin's projections of the states", "program": "our DFT code", "known_error": "In our tests on 61 crystals, our DFT code and VASP agreed within 0.05 eV on a centre and 1 point on a share nine times in ten, but another choice of orbitals often changes a share by 10 to 60% of itself, and typically moves a centre by 0.1 eV, or by 0.3 for an early metal's d and 0.7 for a metal's p."}, "notes": ["Our DFT code projects the states on free atoms' orbitals, made orthogonal by Löwdin's method, and our own script averages over energy, so counts and shares are approximate.", "A shell's centre is the mean energy of the middle 80% of its filled states, over all its element's atoms, and its marks are the means around their 10% and 90% points. Its count includes its share of the bonds, so a formally empty shell has one too.", "Energies are from the Fermi level, and states are counted down to −17 eV. A shell may have gaps between its marks, so its centre is a mean and needn't be a level. Weight in a distant band can pull a mark far out, and the centre too.", "Densities of states are of both spins, and are converged to about 5%, except beside narrow peaks and in dips. Those at the Fermi level are averaged over about 0.1 eV, so beside a steep edge they take in its tail.", "The rest of the states lies in shells that aren't named, such as most elements' outer s, or in no orbital, as between the atoms. Most metals' empty p shells aren't projected on, so their neighbours' counts and shares take in part of that weight.", "The d shell of Sc is wide enough to take in part of the neighbours' states, so its weight in the filled states and at the Fermi level can be too high."], "caution": "The crystal's structure or ground state is in some doubt; see the notes after the results.", "values": {"filled_shells": {"Sc 3d": {"electrons_per_atom": 1.8, "centre_eV": -0.97, "lower_mark_eV": -2.2, "upper_mark_eV": -0.2}, "Zr 4d": {"electrons_per_atom": 3.1, "centre_eV": -1.35, "lower_mark_eV": -2.6, "upper_mark_eV": -0.3}, "Ti 3d": {"electrons_per_atom": 2.8, "centre_eV": -1.25, "lower_mark_eV": -2.4, "upper_mark_eV": -0.3}}, "states_at_the_fermi_level_per_eV_per_atom": 1.03, "mean_states_per_eV_per_atom_in_ranges_from_the_fermi_level": {"−1.5 to 0 eV": 1.23, "−0.3 to 0 eV": 1.2, "0 to 0.3 eV": 1.04, "0 to 1.5 eV": 1.53}, "shares_at_the_fermi_level_percent": {"Zr 4d": 50, "Sc 3d": 28, "Ti 3d": 10, "the rest": 13}, "states_at_the_fermi_level_per_eV_per_atom_of_its_element": {"Sc 3d": 0.99, "Zr 4d": 0.9, "Ti 3d": 0.71}}, "structure": {"cell": {"a": 3.22, "c": 53.632}, "sites": [["Sc", "3a", 0, 0, 0], ["Sc", "3a", 0, 0, 0.0974], ["Zr", "3a", 0, 0, 0.1947], ["Zr", "3a", 0, 0, 0.2826], ["Zr", "3a", 0, 0, 0.7158], ["Zr", "3a", 0, 0, 0.813], ["Ti", "3a", 0, 0, 0.9056]], "relaxed_in": "r²SCAN", "starting_structure": "a calculated one from the Alexandria database"}, "ground_state": {"method": "r²SCAN", "program": "our DFT code", "energy_above_hull_meV_per_atom": 75, "magnetic_order": "ferromagnetic", "kind_of_order_is_decided_in_this_method": false}, "notes_on_the_results": {"notes": ["Within 1.5 eV of the Fermi level the density of states, per eV and atom and averaged over about 0.1 eV, is highest (1.95) at +0.90 eV. Within 1.5 eV of the Fermi level it is lowest (0.95) at −1.25 eV.", "The remaining notes are on the crystal's structure and ground state.", "The magnetic order is undecided, since the lowest states are too close to rank with confidence. DFT often gives a metal weak moments that the real one lacks, so this one's may not be real."]}, "run_times": {"this_property": ["Our DFT code, r²SCAN single point with density of states (7 atoms, 13×13×13 k-mesh, 23×23×23 k-mesh for the density of states, spin-polarised): 4.3 min on 16 vCPUs (AMD EPYC)."]}}